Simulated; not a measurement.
{"material": "amorphous Y₂Zr₂O₇ on Ge", "family": "amorphous insulators on silicon, germanium and other cubic channels", "design": {"channel": "Ge", "host": "Zr", "guest": "Y", "share": 0.5, "nitrogen": 0}, "what": "one periodic stack of amorphous Y₂Zr₂O₇ and Ge(001), with two interfaces", "formula": "Y22Zr22Ge88O93", "method": "A stack is periodic, with two abrupt interfaces on Ge(001), and has no native oxide, interlayer, hydrogen or fixed charge. The insulator has just enough extra anions to take the electrons of the faces' cut bonds. The insulator was melted and quenched between the faces by the learned potential PET-MAD, with every mass set to 25 u, under restraints that keep the channel whole, its back bonds free of anions, the anions apart and the film unpolarised. Then r²SCAN relaxed it for up to about eight steps at one k-point, with the channel's inner planes held, and lined up the two sides by the potentials at their atoms. The insulator's edges are medians over 6 cells of the glass alone, which PET-MAD quenched and r²SCAN relaxed. They are from PBE0 with 1/ε∞ of exact exchange, in one snapshot of PET-MAD's zero-point and 300 K vibrations. The channel's edges are HSE06's at r²SCAN's lattice, with the valence edge raised as spin–orbit coupling raises r²SCAN's. The code is our DFT code, but for the channel's lattice and spin–orbit shift and the glass's ε∞, which are VASP's.", "check_against_measurements": {"summary": "This method failed its check, against internal photoemission from one group on 12 channels and photoemission from seven groups on silicon. Between channels, a change in the insulator's conduction edge over the channel's valence edge was 0.68 eV off (root mean square), where 0.5 was allowed and predicting no change gives 0.70. A change of insulator was 0.69 eV off for electrons, against 0.64, and 0.87 for holes, against 0.92. Without silica, both were about twice as far off as predicting no change. Against internal photoemission, the conduction edges of insulators other than silica lay 0.5 eV too low on silicon, on average, and 0.5 eV too high on germanium. Barriers for holes were 0.7 eV too high on average, and Al₂O₃'s and HfO₂'s on silicon 0.9 to 2.3 eV too high. Nine of the alloy channels weren't compared, SiGe among them. The channel's gap, which the barrier for electrons subtracts, is unchecked, as are the density, the permittivity and the bonds.", "properties": {}}, "caveats": ["The potential feels no long-range field, and it sets where the ions near the interface end up, and so the interface's dipole. Melting eight pairs again in r²SCAN moved their mean barriers by up to 0.7 eV, and the standard errors leave that out.", "A stack has a gap if r²SCAN gives it over 0.3 eV at its one k-point. The others are averaged in, and the mean is unsound if they are the majority.", "By our own rule, a cell is partly crystallised if its cations' strongest Bragg peak is over half a perfect crystal's. Glassy ones have 0.15 to 0.4 of it, and some lie between.", "The hybrid's gaps of these glasses can miss those of real films by about 2 eV either way. Silica's is 9.9 eV against a measured 8.9 (Afanas'ev and Stesmans, 2000)."], "this_stack": {"electron_barrier_ev": 2.275, "hole_barrier_ev": 2.834, "r2scan_gap_at_one_k_point_ev": 0.569}, "mean_of_all_stacks": {"electron_barrier_ev": 2.474, "hole_barrier_ev": 2.634, "percent_with_a_gap": 100.0}, "partly_crystallised": false, "strongest_bragg_peak_of_the_cations": 0.235, "mean_atom_of_the_channel_faces": {"bonds_to_insulator_anions": 2.125, "bonds_to_insulator_cations": 0.0, "bonds_along_the_face": 0.0, "share_with_under_four_bonds": 0.0}, "largest_force_left_ev_angstrom": 0.09, "quench_ps": 13.8, "structure_from_learned_potential": {"lattice_angstrom": [[11.361, 0.0, 0.0], [0.0, 11.361, 0.0], [0.0, 0.0, 30.511]], "sites_fractional": [["Ge", 0.972, 0.0058, 0.4798], ["Ge", 0.2782, 0.2749, 0.4605], ["Ge", 0.0537, 0.5209, 0.4664], ["Ge", 0.2561, 0.7755, 0.4777], ["Ge", 0.5031, 0.9724, 0.4639], ["Ge", 0.7631, 0.2759, 0.4621], ["Ge", 0.4628, 0.5122, 0.48], ["Ge", 0.8053, 0.76, 0.4737], ["Ge", 0.138, 0.3798, 0.4143], ["Ge", 0.3946, 0.1262, 0.4202], ["Ge", 0.1262, 0.8953, 0.429], ["Ge", 0.3709, 0.6432, 0.4223], ["Ge", 0.6158, 0.398, 0.4219], ["Ge", 0.8703, 0.122, 0.4218], ["Ge", 0.6426, 0.8551, 0.4223], ["Ge", 0.8977, 0.6237, 0.4214], ["Ge", 0.0, 0.2485, 0.3743], ["Ge", 0.2537, 0.0068, 0.3761], ["Ge", 0.0112, 0.761, 0.3758], ["Ge", 0.2594, 0.5108, 0.3716], ["Ge", 0.5108, 0.2579, 0.3731], ["Ge", 0.7492, 0.9969, 0.3742], ["Ge", 0.5053, 0.7483, 0.3736], ["Ge", 0.7549, 0.5053, 0.3746], ["Ge", 0.125, 0.125, 0.3258], ["Ge", 0.375, 0.375, 0.3258], ["Ge", 0.125, 0.625, 0.3258], ["Ge", 0.375, 0.875, 0.3258], ["Ge", 0.625, 0.125, 0.3258], ["Ge", 0.875, 0.375, 0.3258], ["Ge", 0.625, 0.625, 0.3258], ["Ge", 0.875, 0.875, 0.3258], ["Ge", 0.0, 0.0, 0.2793], ["Ge", 0.25, 0.25, 0.2793], ["Ge", 0.0, 0.5, 0.2793], ["Ge", 0.25, 0.75, 0.2793], ["Ge", 0.5, 0.0, 0.2793], ["Ge", 0.75, 0.25, 0.2793], ["Ge", 0.5, 0.5, 0.2793], ["Ge", 0.75, 0.75, 0.2793], ["Ge", 0.125, 0.375, 0.2327], ["Ge", 0.375, 0.125, 0.2327], ["Ge", 0.125, 0.875, 0.2327], ["Ge", 0.375, 0.625, 0.2327], ["Ge", 0.625, 0.375, 0.2327], ["Ge", 0.875, 0.125, 0.2327], ["Ge", 0.625, 0.875, 0.2327], ["Ge", 0.875, 0.625, 0.2327], ["Ge", 0.0, 0.25, 0.1862], ["Ge", 0.25, 0.0, 0.1862], ["Ge", 0.0, 0.75, 0.1862], ["Ge", 0.25, 0.5, 0.1862], ["Ge", 0.5, 0.25, 0.1862], ["Ge", 0.75, 0.0, 0.1862], ["Ge", 0.5, 0.75, 0.1862], ["Ge", 0.75, 0.5, 0.1862], ["Ge", 0.125, 0.125, 0.1396], ["Ge", 0.375, 0.375, 0.1396], ["Ge", 0.125, 0.625, 0.1396], ["Ge", 0.375, 0.875, 0.1396], ["Ge", 0.625, 0.125, 0.1396], ["Ge", 0.875, 0.375, 0.1396], ["Ge", 0.625, 0.625, 0.1396], ["Ge", 0.875, 0.875, 0.1396], ["Ge", 0.0039, 0.0003, 0.094], ["Ge", 0.2493, 0.2537, 0.0961], ["Ge", 0.9983, 0.5054, 0.0921], ["Ge", 0.2522, 0.7505, 0.0904], ["Ge", 0.5056, 0.9957, 0.0908], ["Ge", 0.7502, 0.248, 0.0927], ["Ge", 0.5008, 0.5011, 0.0933], ["Ge", 0.7523, 0.7522, 0.0902], ["Ge", 0.1391, 0.3902, 0.0504], ["Ge", 0.374, 0.1309, 0.0516], ["Ge", 0.1337, 0.8878, 0.0449], ["Ge", 0.3826, 0.6266, 0.0446], ["Ge", 0.6292, 0.378, 0.0476], ["Ge", 0.8884, 0.1332, 0.0483], ["Ge", 0.6408, 0.8834, 0.0393], ["Ge", 0.8826, 0.6308, 0.042], ["Ge", 0.0183, 0.2686, 0.0054], ["Ge", 0.224, 0.0538, 0.0021], ["Ge", 0.0081, 0.7698, 0.9974], ["Ge", 0.2813, 0.4768, 0.9988], ["Ge", 0.4848, 0.2645, 0.0049], ["Ge", 0.8091, 0.9877, 0.9954], ["Ge", 0.5269, 0.7307, 0.9983], ["Ge", 0.7348, 0.5154, 0.9993], ["Zr", 0.3758, 0.7212, 0.6544], ["Zr", 0.7573, 0.3025, 0.6274], ["Y", 0.3167, 0.2292, 0.9062], ["O", 0.076, 0.8198, 0.6811], ["Zr", 0.8582, 0.7526, 0.5826], ["O", 0.5881, 0.994, 0.5124], ["O", 0.8703, 0.6703, 0.6464], ["O", 0.0436, 0.9071, 0.8482], ["O", 0.8859, 0.9723, 0.6813], ["O", 0.6245, 0.9723, 0.929], ["O", 0.0215, 0.6002, 0.8722], ["O", 0.5936, 0.5039, 0.5144], ["Zr", 0.7623, 0.1095, 0.717], ["Y", 0.9498, 0.7798, 0.894], ["Y", 0.9543, 0.3439, 0.7175], ["Y", 0.6077, 0.4788, 0.8876], ["Zr", 0.8918, 0.4743, 0.9012], ["O", 0.1389, 0.2922, 0.5882], ["O", 0.2811, 0.8813, 0.6236], ["O", 0.4593, 0.3556, 0.8835], ["Zr", 0.6989, 0.5791, 0.6614], ["O", 0.982, 0.3543, 0.8616], ["Zr", 0.1817, 0.7968, 0.7474], ["O", 0.6455, 0.5031, 0.7189], ["Zr", 0.8989, 0.9698, 0.8078], ["O", 0.7809, 0.4813, 0.8513], ["O", 0.8962, 0.3575, 0.5797], ["O", 0.0793, 0.735, 0.9481], ["Y", 0.5443, 0.3327, 0.7399], ["O", 0.1442, 0.6359, 0.7788], ["O", 0.6892, 0.6909, 0.5995], ["O", 0.9923, 0.8954, 0.5912], ["O", 0.2806, 0.6783, 0.7118], ["O", 0.8095, 0.6669, 0.523], ["Y", 0.9673, 0.187, 0.9082], ["Zr", 0.0552, 0.0255, 0.709], ["O", 0.2258, 0.9616, 0.7209], ["O", 0.4358, 0.1635, 0.5384], ["O", 0.6936, 0.26, 0.5152], ["O", 0.6819, 0.1993, 0.7663], ["O", 0.813, 0.8801, 0.8549], ["O", 0.0985, 0.3962, 0.7692], ["O", 0.4919, 0.7644, 0.9442], ["Zr", 0.3232, 0.2866, 0.5596], ["O", 0.4661, 0.9909, 0.7581], ["O", 0.7512, 0.4581, 0.9465], ["O", 0.5549, 0.7343, 0.7718], ["O", 0.4747, 0.8418, 0.6839], ["O", 0.3742, 0.0726, 0.8699], ["Zr", 0.1272, 0.8054, 0.6176], ["O", 0.5394, 0.2039, 0.9559], ["O", 0.5083, 0.6017, 0.6514], ["O", 0.072, 0.4584, 0.5213], ["O", 0.2821, 0.8273, 0.8857], ["Y", 0.0079, 0.5309, 0.64], ["Zr", 0.2081, 0.9747, 0.8495], ["O", 0.9791, 0.1103, 0.5245], ["O", 0.5727, 0.4215, 0.8087], ["O", 0.4635, 0.7675, 0.5928], ["O", 0.7798, 0.9074, 0.6], ["O", 0.6988, 0.7575, 0.6936], ["O", 0.1088, 0.1516, 0.9811], ["O", 0.4178, 0.2212, 0.7892], ["O", 0.8844, 0.8807, 0.5004], ["O", 0.1541, 0.6357, 0.482], ["Zr", 0.3832, 0.4076, 0.8236], ["O", 0.6587, 0.1435, 0.8556], ["O", 0.1406, 0.129, 0.8825], ["O", 0.5784, 0.2551, 0.6036], ["O", 0.8427, 0.4382, 0.6658], ["O", 0.3936, 0.6109, 0.5199], ["Zr", 0.6082, 0.1364, 0.5515], ["Zr", 0.5906, 0.8702, 0.7336], ["O", 0.136, 0.3941, 0.6749], ["O", 0.3095, 0.0487, 0.9548], ["O", 0.8111, 0.6647, 0.9109], ["Y", 0.2168, 0.5872, 0.5511], ["O", 0.2221, 0.6459, 0.6236], ["Zr", 0.8996, 0.034, 0.6185], ["O", 0.8501, 0.6703, 0.7747], ["O", 0.363, 0.3463, 0.9808], ["O", 0.5214, 0.8876, 0.8537], ["O", 0.3381, 0.1959, 0.6206], ["Y", 0.425, 0.7418, 0.8254], ["O", 0.587, 0.6451, 0.8561], ["O", 0.6849, 0.4648, 0.6042], ["O", 0.5273, 0.0178, 0.6021], ["O", 0.7885, 0.2794, 0.9], ["O", 0.6108, 0.6032, 0.9854], ["O", 0.6486, 0.248, 0.6823], ["O", 0.632, 0.0176, 0.6835], ["Y", 0.5172, 0.5767, 0.5776], ["O", 0.2336, 0.7898, 0.5378], ["O", 0.3407, 0.5726, 0.848], ["Y", 0.6793, 0.5824, 0.7845], ["Zr", 0.1985, 0.5123, 0.7319], ["O", 0.8998, 0.8706, 0.9726], ["Y", 0.7713, 0.4661, 0.535], ["O", 0.7737, 0.1422, 0.5931], ["Y", 0.4292, 0.9334, 0.9182], ["O", 0.8862, 0.3571, 0.4876], ["O", 0.0112, 0.8888, 0.7584], ["Y", 0.099, 0.2436, 0.8165], ["O", 0.2446, 0.3271, 0.8501], ["Y", 0.3821, 0.918, 0.5626], ["Y", 0.5198, 0.0719, 0.8201], ["O", 0.2711, 0.8513, 0.7993], ["Zr", 0.5159, 0.1473, 0.6503], ["O", 0.4152, 0.2041, 0.7013], ["Y", 0.9778, 0.5426, 0.7987], ["O", 0.3719, 0.3779, 0.4917], ["O", 0.2047, 0.088, 0.7975], ["O", 0.0232, 0.6631, 0.5841], ["O", 0.1973, 0.2391, 0.5097], ["O", 0.3532, 0.4479, 0.5796], ["Zr", 0.3239, 0.104, 0.7459], ["O", 0.233, 0.5232, 0.9484], ["O", 0.7503, 0.9542, 0.7614], ["Zr", 0.0174, 0.2869, 0.5367], ["O", 0.0725, 0.0879, 0.6431], ["O", 0.9793, 0.3407, 0.956], ["O", 0.8575, 0.3998, 0.7729], ["Zr", 0.675, 0.142, 0.919], ["Y", 0.7827, 0.2824, 0.8243], ["Y", 0.2084, 0.6392, 0.8958], ["O", 0.384, 0.892, 0.4889], ["O", 0.8296, 0.0849, 0.9494], ["O", 0.1637, 0.1792, 0.7148], ["Y", 0.616, 0.8557, 0.6297], ["O", 0.939, 0.1245, 0.7493], ["O", 0.9188, 0.1292, 0.8366], ["O", 0.8701, 0.2036, 0.67], ["Zr", 0.1847, 0.2309, 0.6499], ["Y", 0.6658, 0.7956, 0.891], ["O", 0.3523, 0.4446, 0.7562], ["O", 0.0212, 0.569, 0.7101], ["Y", 0.8948, 0.7645, 0.7122]]}, "structure_after_r2scan": {"lattice_angstrom": [[11.361, 0.0, 0.0], [0.0, 11.361, 0.0], [0.0, 0.0, 30.511]], "sites_fractional": [["Ge", 0.9578, 0.0012, 0.4729], ["Ge", 0.2648, 0.2657, 0.4571], ["Ge", 0.038, 0.5067, 0.4628], ["Ge", 0.2398, 0.7629, 0.4732], ["Ge", 0.4864, 0.9604, 0.4625], ["Ge", 0.7466, 0.2694, 0.4603], ["Ge", 0.4489, 0.5006, 0.4766], ["Ge", 0.791, 0.7539, 0.47], ["Ge", 0.1277, 0.3714, 0.4117], ["Ge", 0.3861, 0.1195, 0.4199], ["Ge", 0.1165, 0.8905, 0.4273], ["Ge", 0.3633, 0.6366, 0.4218], ["Ge", 0.6056, 0.3947, 0.4206], ["Ge", 0.857, 0.121, 0.4186], ["Ge", 0.6297, 0.8509, 0.4206], ["Ge", 0.8873, 0.619, 0.4196], ["Ge", 0.9927, 0.2429, 0.372], ["Ge", 0.2483, 0.001, 0.3749], ["Ge", 0.0058, 0.7563, 0.3748], ["Ge", 0.2535, 0.5055, 0.3709], ["Ge", 0.5051, 0.252, 0.3726], ["Ge", 0.7414, 0.991, 0.3723], ["Ge", 0.4977, 0.7416, 0.372], ["Ge", 0.7482, 0.4993, 0.3735], ["Ge", 0.125, 0.125, 0.3258], ["Ge", 0.375, 0.375, 0.3258], ["Ge", 0.125, 0.625, 0.3258], ["Ge", 0.375, 0.875, 0.3258], ["Ge", 0.625, 0.125, 0.3258], ["Ge", 0.875, 0.375, 0.3258], ["Ge", 0.625, 0.625, 0.3258], ["Ge", 0.875, 0.875, 0.3258], ["Ge", 0.0, 0.0, 0.2793], ["Ge", 0.25, 0.25, 0.2793], ["Ge", 0.0, 0.5, 0.2793], ["Ge", 0.25, 0.75, 0.2793], ["Ge", 0.5, 0.0, 0.2793], ["Ge", 0.75, 0.25, 0.2793], ["Ge", 0.5, 0.5, 0.2793], ["Ge", 0.75, 0.75, 0.2793], ["Ge", 0.125, 0.375, 0.2327], ["Ge", 0.375, 0.125, 0.2327], ["Ge", 0.125, 0.875, 0.2327], ["Ge", 0.375, 0.625, 0.2327], ["Ge", 0.625, 0.375, 0.2327], ["Ge", 0.875, 0.125, 0.2327], ["Ge", 0.625, 0.875, 0.2327], ["Ge", 0.875, 0.625, 0.2327], ["Ge", 0.0, 0.25, 0.1862], ["Ge", 0.25, 0.0, 0.1862], ["Ge", 0.0, 0.75, 0.1862], ["Ge", 0.25, 0.5, 0.1862], ["Ge", 0.5, 0.25, 0.1862], ["Ge", 0.75, 0.0, 0.1862], ["Ge", 0.5, 0.75, 0.1862], ["Ge", 0.75, 0.5, 0.1862], ["Ge", 0.125, 0.125, 0.1396], ["Ge", 0.375, 0.375, 0.1396], ["Ge", 0.125, 0.625, 0.1396], ["Ge", 0.375, 0.875, 0.1396], ["Ge", 0.625, 0.125, 0.1396], ["Ge", 0.875, 0.375, 0.1396], ["Ge", 0.625, 0.625, 0.1396], ["Ge", 0.875, 0.875, 0.1396], ["Ge", 0.0016, 0.0015, 0.0931], ["Ge", 0.2462, 0.2547, 0.0958], ["Ge", 0.9956, 0.5056, 0.0924], ["Ge", 0.2484, 0.7529, 0.0906], ["Ge", 0.5021, 0.9978, 0.0912], ["Ge", 0.7488, 0.2488, 0.0921], ["Ge", 0.4984, 0.5018, 0.0941], ["Ge", 0.7496, 0.7514, 0.0895], ["Ge", 0.1288, 0.3854, 0.0493], ["Ge", 0.3679, 0.1292, 0.0509], ["Ge", 0.125, 0.8841, 0.0422], ["Ge", 0.3742, 0.6222, 0.0456], ["Ge", 0.6212, 0.3772, 0.0474], ["Ge", 0.8824, 0.1296, 0.0459], ["Ge", 0.6288, 0.88, 0.039], ["Ge", 0.8738, 0.6221, 0.0404], ["Ge", 0.0107, 0.2641, 0.0021], ["Ge", 0.2179, 0.0527, 0.001], ["Ge", 0.9938, 0.7627, 0.9963], ["Ge", 0.2718, 0.4746, 0.9996], ["Ge", 0.4756, 0.2654, 0.0056], ["Ge", 0.7973, 0.9787, 0.9962], ["Ge", 0.5118, 0.7287, 0.9989], ["Ge", 0.7178, 0.5138, 0.9968], ["Zr", 0.3451, 0.6929, 0.6522], ["Zr", 0.7208, 0.2764, 0.6283], ["Y", 0.2776, 0.2029, 0.902], ["O", 0.0417, 0.7814, 0.6808], ["Zr", 0.8282, 0.731, 0.5822], ["O", 0.5778, 0.9777, 0.5091], ["O", 0.8381, 0.6384, 0.6451], ["O", 0.0095, 0.8845, 0.8455], ["O", 0.8525, 0.9432, 0.6802], ["O", 0.5941, 0.9552, 0.9263], ["O", 0.9922, 0.5785, 0.8707], ["O", 0.5773, 0.4903, 0.5122], ["Zr", 0.7223, 0.0835, 0.7176], ["Y", 0.921, 0.759, 0.8923], ["Y", 0.9294, 0.3185, 0.7142], ["Y", 0.5709, 0.446, 0.8853], ["Zr", 0.8566, 0.4573, 0.8993], ["O", 0.1187, 0.2643, 0.5868], ["O", 0.2457, 0.8541, 0.622], ["O", 0.4166, 0.3334, 0.8803], ["Zr", 0.6675, 0.5521, 0.6608], ["O", 0.9497, 0.3363, 0.8579], ["Zr", 0.1469, 0.7706, 0.7448], ["O", 0.6125, 0.4789, 0.7188], ["Zr", 0.8652, 0.9458, 0.8065], ["O", 0.7463, 0.4592, 0.8478], ["O", 0.881, 0.3511, 0.5805], ["O", 0.0542, 0.7217, 0.9455], ["Y", 0.5066, 0.3136, 0.7393], ["O", 0.0997, 0.612, 0.7724], ["O", 0.661, 0.6656, 0.5966], ["O", 0.9619, 0.8704, 0.5914], ["O", 0.2476, 0.6523, 0.7088], ["O", 0.7882, 0.663, 0.5195], ["Y", 0.9373, 0.1735, 0.9065], ["Zr", 0.0153, 0.0026, 0.7092], ["O", 0.1855, 0.9376, 0.7175], ["O", 0.4207, 0.1535, 0.5306], ["O", 0.6745, 0.2413, 0.5119], ["O", 0.6389, 0.1707, 0.7667], ["O", 0.7784, 0.8528, 0.853], ["O", 0.072, 0.3715, 0.767], ["O", 0.4591, 0.7525, 0.9457], ["Zr", 0.3018, 0.264, 0.5568], ["O", 0.4294, 0.9667, 0.7548], ["O", 0.7189, 0.4421, 0.9454], ["O", 0.5185, 0.7094, 0.7704], ["O", 0.4416, 0.8171, 0.6808], ["O", 0.3379, 0.0486, 0.8642], ["Zr", 0.0931, 0.775, 0.6183], ["O", 0.531, 0.2044, 0.9568], ["O", 0.4798, 0.5762, 0.6492], ["O", 0.0564, 0.4437, 0.5179], ["O", 0.2534, 0.8058, 0.8826], ["Y", 0.9723, 0.4933, 0.6334], ["Zr", 0.1751, 0.9507, 0.8468], ["O", 0.9664, 0.1018, 0.5184], ["O", 0.5354, 0.3986, 0.807], ["O", 0.4326, 0.7438, 0.5911], ["O", 0.7481, 0.8869, 0.5979], ["O", 0.6651, 0.7323, 0.6911], ["O", 0.1118, 0.1571, 0.9771], ["O", 0.3821, 0.1945, 0.7835], ["O", 0.8716, 0.8768, 0.4921], ["O", 0.1422, 0.6191, 0.4759], ["Zr", 0.3421, 0.3879, 0.821], ["O", 0.6126, 0.1372, 0.8569], ["O", 0.106, 0.1036, 0.88], ["O", 0.5476, 0.2268, 0.6025], ["O", 0.8049, 0.4086, 0.665], ["O", 0.3756, 0.5942, 0.5173], ["Zr", 0.5869, 0.1187, 0.548], ["Zr", 0.5541, 0.8442, 0.7315], ["O", 0.1192, 0.3633, 0.6707], ["O", 0.297, 0.0409, 0.9521], ["O", 0.7856, 0.64, 0.9075], ["Y", 0.1985, 0.57, 0.5465], ["O", 0.1971, 0.621, 0.6188], ["Zr", 0.8689, 0.0109, 0.6187], ["O", 0.817, 0.6339, 0.7706], ["O", 0.3622, 0.3536, 0.9811], ["O", 0.4942, 0.8653, 0.8515], ["O", 0.3105, 0.1534, 0.6112], ["Y", 0.3915, 0.721, 0.8248], ["O", 0.5509, 0.6193, 0.8571], ["O", 0.6544, 0.4381, 0.6025], ["O", 0.4991, 0.9931, 0.5981], ["O", 0.7607, 0.2629, 0.8986], ["O", 0.6187, 0.6257, 0.9806], ["O", 0.6044, 0.2216, 0.6818], ["O", 0.5973, 0.9916, 0.6811], ["Y", 0.4915, 0.5543, 0.5752], ["O", 0.2113, 0.7718, 0.5321], ["O", 0.3003, 0.5518, 0.8439], ["Y", 0.643, 0.5609, 0.7848], ["Zr", 0.1645, 0.4853, 0.7272], ["O", 0.8819, 0.8598, 0.9722], ["Y", 0.7516, 0.4531, 0.5355], ["O", 0.7533, 0.1271, 0.5901], ["Y", 0.4011, 0.9147, 0.9148], ["O", 0.8662, 0.349, 0.4876], ["O", 0.9743, 0.8611, 0.7567], ["Y", 0.0585, 0.2189, 0.8128], ["O", 0.2068, 0.3001, 0.8453], ["Y", 0.3478, 0.8952, 0.5622], ["Y", 0.492, 0.0513, 0.8163], ["O", 0.2383, 0.827, 0.7964], ["Zr", 0.4774, 0.117, 0.647], ["O", 0.3471, 0.171, 0.6917], ["Y", 0.9461, 0.5092, 0.7984], ["O", 0.3566, 0.3692, 0.4868], ["O", 0.1619, 0.0606, 0.7943], ["O", 0.991, 0.6381, 0.5826], ["O", 0.1806, 0.2287, 0.5054], ["O", 0.3299, 0.4256, 0.5762], ["Zr", 0.2843, 0.0766, 0.7445], ["O", 0.2193, 0.516, 0.9491], ["O", 0.7084, 0.9282, 0.7603], ["Zr", 0.0008, 0.2738, 0.5359], ["O", 0.0405, 0.0648, 0.6427], ["O", 0.9594, 0.3299, 0.9528], ["O", 0.8351, 0.3586, 0.7712], ["Zr", 0.6478, 0.1231, 0.9192], ["Y", 0.7483, 0.2578, 0.8233], ["Y", 0.1774, 0.6207, 0.8957], ["O", 0.3658, 0.8823, 0.4871], ["O", 0.8062, 0.0685, 0.9479], ["O", 0.1139, 0.1581, 0.7154], ["Y", 0.5851, 0.8305, 0.6276], ["O", 0.8955, 0.0883, 0.7509], ["O", 0.8803, 0.1047, 0.837], ["O", 0.8308, 0.1742, 0.671], ["Zr", 0.1676, 0.1982, 0.6503], ["Y", 0.6343, 0.7694, 0.8922], ["O", 0.3223, 0.42, 0.7528], ["O", 0.9891, 0.5197, 0.7045], ["Y", 0.8605, 0.7358, 0.7107]]}, "definitions": "The barrier for holes is the channel's valence edge less the insulator's, and that for electrons is the insulator's conduction edge less the channel's. By our own rule, the glass's valence edge passes over one filled level for every 20 anions, which in oxides usually puts it 0.2 to 0.7 eV under the highest, and with nitrogen can put it further. Its conduction edge passes over up to as many empty levels that are spread over fewer than ten atoms.", "run_times": ["r²SCAN and HSE06 on the channel's crystal in our DFT code (8 atoms): 44 s on 16 vCPUs (Intel Xeon).", "melt, quench and vibrations of the glass with PET-MAD, 6 runs (99 atoms): 1,968 to 2,516 s each on 4 vCPUs (AMD EPYC).", "r²SCAN relaxation of the glass in our DFT code, 6 runs (99 atoms): 97 to 996 s each on 16 vCPUs (AMD EPYC, Intel Xeon).", "levels of the glass in our DFT code, once with HSE06 and twice with dielectric-dependent PBE0, 6 runs (99 atoms): 216 to 471 s each on 16 vCPUs (AMD EPYC, Intel Xeon).", "melt and quench of the insulator on the channel with PET-MAD, 10 runs (225 atoms): 667 to 1,393 s each on 16 vCPUs (AMD EPYC, Intel Xeon).", "r²SCAN relaxation of the stack in our DFT code, 10 runs (225 atoms): 245 to 589 s each on 16 vCPUs (AMD EPYC, Intel Xeon)."]}